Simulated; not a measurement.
{"formula": "Bi2Te3", "space_group": "C2/m", "property": "point defect", "of": {"defect": "interstitial Bi"}, "method": {"name": "HSE06 supercell at one k-point, with the atoms held where r²SCAN+rVV10 left them after a search in PBEsol, and corrected for its size", "program": "VASP 6.6.1, with our DFT code for the band gap and the permittivities, and pydefect 0.10.1 for the correction", "known_error": "This sort of defect wasn't checked systematically, but donors' levels deeper than 0.1 eV were 0.3 eV from measured ones on average, and anion vacancies' 0.5 eV."}, "notes": ["Only its likeliest places were calculated, so a lower one may have been missed. Only the nearest neighbours are listed, so longer bonds may be left out.", "A shallow level's depth isn't the hybrid's own, since the model takes its mass and permittivity from the study in r²SCAN.", "The remaining notes are on the crystal's structure and ground state.", "Without spin–orbit coupling, the gap in r²SCAN+rVV10 of a compound of Pb, Bi or Po can be far wider than the real one, as it is in PbTe and Bi₂Te₃.", "With spin–orbit coupling a gap in r²SCAN+rVV10 is usually too narrow, so it needn't be nearer the real one than the gap without."], "caution": "Some of these results are doubtful; see the notes after them.", "values": {"host_band_gap_eV": 0.54, "stable_charges": [3, 1, 0], "further_charges_may_be_stable": true, "transition_levels": [{"charges": "+3/+1", "above_valence_band_eV": 0.45, "below_conduction_band_eV": 0.09}, {"charges": "+1/0", "above_valence_band_eV": 0.54, "below_conduction_band_eV": 0.0, "kind": "shallow donor"}]}, "structure": {"cell": {"a": 15.743, "b": 4.322, "c": 10.221, "beta": 94.42}, "sites": [["Bi", "4i", 0.0225, 0, 0.2891], ["Bi", "4i", 0.2319, 0, 0.6937], ["Te", "4i", 0.1737, 0, 0.1364], ["Te", "4i", 0.3641, 0, 0.5049], ["Te", "4i", 0.4288, 0, 0.1387]], "relaxed_in": "r²SCAN+rVV10", "starting_structure": "a calculated one from the Materials Cloud three-dimensional crystals database, as copied in the data set Massive Atomic Diversity"}, "ground_state": {"method": "r²SCAN+rVV10", "program": "our DFT code", "energy_above_hull_meV_per_atom": 66, "magnetic_order": "none"}, "notes_on_the_results": {"notes": ["From another starting structure this defect rearranged the whole cell, so a lower form exists, its energies are upper limits, and its levels may be wrong.", "Charges from +3 to −1 were calculated, in a supercell of 50 atoms whose images lie 10.2 Å apart. There, at one mean-value k-point, away from Γ, VASP relaxed 22 defect structures with PBEsol, and then, with r²SCAN+rVV10, the best at each charge that the defect held. A relaxation stops, often at its first step in the second functional, once it is predicted to gain under 4 meV more in the first or 8 meV in the second, and that gain is counted. One that runs out of steps may have up to 50 meV left. The size correction (after Kumagai and Oba) uses a static permittivity of 20 to 104 by axis, from our DFT code's perturbation theory with r²SCAN. That functional gives this crystal a direct gap of only 0.52 eV, so the permittivity is a rough one, from a coarse k-mesh that avoids the points of high symmetry.", "VASP then ran HSE06 on four of the defect's structures and on the perfect cell, with the atoms held. Those are the states that were stable in r²SCAN or might become so, and the hybrid hasn't tested any other charge. The valence-band top is the perfect cell's highest level, moved by r²SCAN's step from its k-point to the true top, and the gap of 0.5 eV is HSE06's by our DFT code. Spin–orbit coupling is left out, and may narrow that gap by up to about 1 eV.", "As the Fermi level rises through the gap, the defect's charge goes from +3 to +1, then 0. (+3/+1) lies 0.45 eV above the valence-band top and 0.09 eV below the conduction-band bottom. It takes more than one electron at once, but there the charge +2 lies 0.08 eV higher by a hydrogen-like estimate, so near that a negative U isn't shown. (+1/0) is shallow: no deeper state of its electron was found, and a hydrogen-like model with a calculated band mass of 0.15 free-electron masses binds it by under 0.01 eV. No negative state was found to be stable in the gap.", "Counting from the valence-band top, the study from r²SCAN+rVV10's energies, in the same gap, has (+3/+1) at 0.44 eV; (+1/0) shallow, under 0.01 eV from the conduction-band bottom by a hydrogen-like model.", "At a charge of +3, it has 6 Te at 3.07 to 3.20 Å and 2 Bi at 3.68 Å, and 2 Bi atoms have moved 0.7 Å away from it. At a charge of +1, it has 6 Te at 3.08 to 3.17 Å and 2 Bi at 3.71 Å, and 2 Bi atoms have moved 0.8 Å away from it.", "At a charge of +3, +1 and −1 at least one starting structure didn't settle, or rearranged the whole cell, and is left out. The search stops at a charge of +3, though the defect has more electrons to lose. So a level may be missing where the Fermi level is low.", "The remark that a lower form exists rests on a run at a charge of +5, beyond the charges that were calculated here. So a further charge may be stable, but that doesn't show a lower form at any of these.", "The remaining notes are on the crystal's structure and ground state.", "The crystal lies 66 meV per atom above another structure of this formula, a measured one (COD 9012064) in space group R-3m."]}, "run_times": {"this_property": ["Our DFT code, r²SCAN single point, 2 runs (10 atoms): 9 s (36 k-points) and 16 s (120 k-points) on 4 vCPUs (AMD EPYC).", "Our DFT code, r²SCAN single point with band energies, 3 runs (10 atoms, 81 k-points): from 9 s (bands at 47 k-points) to 14 s (bands at 132 k-points) on 16 vCPUs, summing to 35 s.", "Our DFT code, r²SCAN single point with band energies, 2 runs (10 atoms): 14 s (60 k-points, bands at 4 k-points) and 16 s (81 k-points, bands at 20 k-points) on 4 vCPUs (AMD EPYC).", "Our DFT code, HSE06 single point with band energies (10 atoms, 60 k-points, bands at 8 k-points): 5.0 min on 16 vCPUs (Intel Xeon).", "Our DFT code, r²SCAN DFPT permittivity and Born charges with their ground state (10 atoms, 30 k-points): 2.4 min on 16 vCPUs (AMD EPYC).", "Our DFT code, r²SCAN DFPT Γ-point phonons with their ground state (10 atoms, 30 k-points): 7.5 min on 16 vCPUs (AMD EPYC).", "pydefect, finite-size charge corrections, 28 runs: 2 to 3 s each on 4 vCPUs, summing to 77 s.", "Its runs, timed or not, include those on the perfect crystal, and the semilocal search for the defect's structures."]}}